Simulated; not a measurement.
{"formula": "CuCrO2", "space_group": "R-3m", "property": "the elastic constants, and the bulk, shear and Young's moduli", "method": {"name": "small strains, starting from the crystal as relaxed in PBEsol", "program": "our DFT code", "run_in": "PBEsol", "as_run": ["Our DFT code strained the relaxed crystal, in PBEsol."], "by_quantity": ["bulk modulus: PBEsol, Hill's mean"], "in_general": "The cell is strained slightly along each independent direction, its atoms are relaxed, and the elastic constants are read from the stresses, in the ground state's own method and magnetic order. The moduli are Hill's means for a dense polycrystal at 0 K. They say how a perfect crystal gives at first, and nothing of when it yields or breaks. Our DFT code, VASP or ABINIT gives the forces and stresses, and our own scripts fit the constants to them. Outside our DFT code they also relax the atoms, and they correct VASP's stress for its cutoff."}, "notes": ["Our DFT code strained the relaxed crystal, in PBEsol."], "caution": "Some of these results are doubtful; see the notes after them.", "values": {"bulk_modulus_in_GPa": 159, "shear_modulus_in_GPa": 51, "Young's_modulus_in_GPa": 137}, "structure": {"cell": {"a": 2.895, "c": 17.256}, "sites": [["Cu", "3a", 0, 0, 0], ["Cr", "3b", 0, 0, 0.5], ["O", "6c", 0, 0, 0.1063]], "relaxed_in": "PBEsol", "starting_structure": "a measured one from the Crystallography Open Database"}, "notes_on_the_results": {"notes": ["Elastic constants in GPa (atoms relaxed under strains of about 1%, x along a and y in the plane of a and b, averaged over magnetic domains): C₁₁ = 187, C₁₂ = 80.3, C₁₃ = 161, C₃₃ = 508, C₄₄ = 34.2, C₁₄ = −6.1.", "A polycrystal, by Hill's mean: bulk modulus 159 GPa, shear modulus 50.7 GPa, Young's modulus 137 GPa, Poisson's ratio 0.36. The crystal is so anisotropic that the mean is only a rough guide, since Reuss's and Voigt's bounds put the bulk modulus between 131 and 187 GPa."]}, "run_times": {"this_calculation": ["Our DFT code, PBEsol relaxation in a fixed cell for the elastic constants, 9 runs (16 atoms, 120 k-points, spin-polarised): from 8 s (1 step) to 80 s (5 steps) on 16 vCPUs, summing to 5.9 min."]}}